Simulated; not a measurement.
{"formula": "BaLa2Sc2O7", "space_group": "P4_2/mnm", "property": "relaxed structure and formation energy", "method": {"name": "r²SCAN", "program": "dft", "known_error": "On oxides and halides in our tests, it missed measured formation enthalpies by 0.07 eV per atom and volumes by 1% on average. Its competing phases and elements may have used any of our builds. Put on one zero, their energies agreed within 0.13 meV per atom in nine of ten, but about one magnetic run in fifty ended in another state."}, "notes": ["A learned potential took the relaxation's first steps, and DFT finished it. No distortion of lower symmetry was looked for, except any that an order of spins or orbitals brings, so the crystal may be unstable against one.", "The hull is built from a list of measured and predicted phases of these elements, in the same method. Most of those were relaxed by a learned potential and then loosely by DFT, which in a few left the potential's cell as it was.", "In our tests the cohesive energies of 22 transition metals missed by 0.4 eV per atom on average, and a compound carries its elements' errors in proportion.", "A label such as O1 counts that element's sites, in the structure's order.", "Our list of phases has no other structure of this formula, so none was compared.", "The gap in r²SCAN is typically 20 to 30% too narrow, by our tests."], "structure": {"cell": {"a": 5.824, "c": 20.665}, "sites": [["Ba", "4f", 0.2417, 0.2417, 0], ["La", "8j", 0.23, 0.23, 0.1836], ["Sc", "8j", 0.2443, 0.2443, 0.4007], ["O", "4e", 0, 0, 0.0941], ["O", "4e", 0, 0, 0.3759], ["O", "4g", 0.2814, 0.7186, 0], ["O", "8h", 0, 0.5, 0.11], ["O", "8j", 0.305, 0.305, 0.2921]], "relaxed_in": "r²SCAN", "before_relaxation": {"source": "a calculated one from the Materials Project", "space_group": "P4_2/mnm", "cell": {"a": 5.893, "c": 20.801}, "sites": [["Ba", "4f", 0.2408, 0.2408, 0], ["La", "8j", 0.2268, 0.2268, 0.1838], ["Sc", "8j", 0.2428, 0.2428, 0.4005], ["O", "4e", 0, 0, 0.0946], ["O", "4e", 0, 0, 0.3741], ["O", "4g", 0.2833, 0.7167, 0], ["O", "8h", 0, 0.5, 0.1103], ["O", "8j", 0.3074, 0.3074, 0.2915]]}}, "values": {"formation_energy_eV_per_atom": -3.69, "energy_above_hull_meV_per_atom": 0, "cohesive_energy_eV_per_atom": 6.84, "band_gap_eV": 4.24, "gap_is_direct": false, "least_direct_gap_eV": 4.26, "density_g_per_cm3": 5.85, "volume_Å3_per_atom": 14.6, "magnetic_order": "none", "dimensions_of_bonding": 3, "is_polar": false, "nearest_neighbours_Å": {"Sc–O": 2.06, "La–O": 2.33, "Ba–O": 2.78}, "neighbours": {"Ba": "12 O at 2.78 to 3.33 Å [BaO₁₂ cuboctahedron]", "La": "7 O at 2.33 to 2.65 Å [2 more O at 3.39 Å]", "Sc": "6 O at 2.06 to 2.30 Å [ScO₆ octahedron, uneven bonds, angles 80 to 98°]", "O1 and O4": "2 Sc at 2.07 to 2.11 Å (168 to 174° apart), 2 La at 2.57 to 2.65 Å and 2 Ba at 2.78 to 3.07 Å", "O2": "2 Sc at 2.08 Å (151° apart), 2 La at 2.54 Å and 2 Ba at 3.33 Å", "O3": "2 Sc at 2.06 Å (168° apart) and 4 Ba (2 at 2.79 and 2 at 3.06 Å)", "O5": "1 Sc at 2.30 Å and 3 La (1 at 2.33 and 2 at 2.53 Å)"}, "shortest_distances_of_other_pairs_Å": {"La–Sc": 3.33, "Ba–Sc": 3.55, "La–La": 3.79, "Ba–La": 3.8, "Ba–Ba": 3.98}, "lowest_mixture_of_other_formulas": [{"formula": "Ba2LaSc3O8", "space_group": "P4/mmm", "share_of_atoms": 0.583, "formation_energy_eV_per_atom": -3.599, "structure_is_from": "our own calculations"}, {"formula": "La2O3", "space_group": "P-3m1", "share_of_atoms": 0.208, "formation_energy_eV_per_atom": -3.683, "structure_is_from": "the Materials Project"}, {"formula": "LaScO3", "space_group": "Pnma", "share_of_atoms": 0.208, "formation_energy_eV_per_atom": -3.833, "structure_is_from": "the Materials Project"}], "energy_above_that_mixture_meV_per_atom": -25}, "notes_on_the_results": {"notes": ["Through its 12 O, Ba shares faces with 4 Ba, 2 La and 8 Sc, and corners with 4 Ba and 8 La. Through its 7 O, La shares faces with 1 Ba, 1 La and 2 Sc, edges with 2 Sc, and corners with 4 Ba, 7 La and 1 Sc. Through its 6 O, Sc shares faces with 4 Ba and 2 La, edges with 2 La, and corners with 1 La and 5 Sc (Sc–O–Sc 151 to 174°).", "The formation energy is relative to bcc Ba, double hcp La, hcp Sc (ferromagnetic in r²SCAN, unlike the real metal; the moments lower that metal by about 40 meV per Sc atom) and O₂ molecules.", "The relaxed crystal is itself among the listed phases, one from the Materials Project, and the Materials Project or the COD lists a sample in its space group.", "No moments survive from a start with parallel spins.", "The band gap is indirect, from a point near k = (0.29, 0.29, 0) to Γ. The least direct gap lies at Γ. Here k is in the reciprocal axes of the conventional cell."]}, "run_times": {"relaxation_and_ground_state": ["The learned potential PET-MAD, first guess at the structure, which DFT may not use (48 atoms): 12 s on 4 vCPUs (AMD EPYC).", "r²SCAN single point, 2 runs (48 atoms): 28 s (16 k-points, spin-polarised) and 49 s (64 k-points) on 4 vCPUs (Intel Xeon).", "r²SCAN relaxation (48 atoms, 16 k-points, 6 steps): 13 s on 16 vCPUs (AMD EPYC).", "r²SCAN single point with band energies (48 atoms, 16 k-points, bands at 30 k-points): 30 s on 16 vCPUs (AMD EPYC).", "r²SCAN single point with band energies, 2 runs (48 atoms, 16 k-points): 33 s (bands at 15 k-points) and 44 s (bands at 5 k-points) on 4 vCPUs (Intel Xeon).", "Together these used 23 vCPU-minutes."]}}